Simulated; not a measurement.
{"series": "on amorphous InGaZnO₄ with 6.9 OH per nm²: first HfL₄ binds at O–H and loses L as HL; and in this step H₂O replaces the grafted group's L with OH, releasing HL", "what_changes": "the ligand L", "about": "These values are gathered from the members' own records, and the series may have further members that aren't given here. A pair of members is compared in the methods that have both. The methods disagree on it if two put it in opposite orders, each by more than any stated margin, and it's otherwise too close to tell if one is within that margin. Signs are counted likewise. A percentage is null where the mean size is within the margin. Agreement between methods doesn't show that they're right.", "quantities": [{"quantity": "the barrier from the lowest earlier minimum on the surface to the saddle, in eV", "methods_and_checks": ["Plane-wave PAW DFT on slabs in the DFT code, with no zero-point terms. A learned potential proposed the structures, r²SCAN+rVV10 converged them, and any other method is a single point on those. This sort of step missed our check against measurements. Against 4 measured apparent activation energies, of silanes with silica's OH and of water with Al–CH₃, with zero-point terms added, r²SCAN+rVV10 was off by 0.27 eV on average (31% of their mean size), and too low in 2. On the same structures the error was 0.26 eV (30%) in HSE06-D3(BJ), 0.28 eV (33%) in rev-vdW-DF2, 0.48 eV (56%) in RPBE. Of 5 differences over 0.3 eV between those cases, r²SCAN+rVV10 had the right sign in 3, and was off by 0.45 eV (55%) on average. One reference was measured in supercritical CO₂, and one is our slope through two measured rates. No barrier of a metal precursor, or on a nitride, was checked. As a rough test of energies, one molecule's ligand exchanges in r²SCAN+rVV10 released this share of a whole cycle's measured heat, which includes the film's condensation: 72% for Al₂O₃. RPBE has no dispersion term, so can put a state that dispersion binds, as it does a large adsorbed molecule, far too high. The methods' agreement is therefore also counted without it."], "members": [{"member": "Cl", "note": "Its own record lists a doubt. It lies at whichever site of one amorphous patch its own search chose, so a difference from another member can be that of their sites. Its saddle is very loose, or another motion's.", "r²SCAN+rVV10": 1.32, "HSE06-D3(BJ)": 1.28, "rev-vdW-DF2": 1.2, "RPBE": 1.17, "ωB97M-V": 1.3}, {"member": "NEtMe", "note": "It lies at whichever site of one amorphous patch its own search chose, so a difference from another member can be that of their sites.", "r²SCAN+rVV10": 0.54, "HSE06-D3(BJ)": 0.6, "rev-vdW-DF2": 0.56, "RPBE": 0.53}, {"member": "NMe₂", "note": "Only a later part of the step has a saddle."}], "agreement": {"margin": 0.03, "all methods but RPBE": {"on_each_member's_sign": {"agree": 2, "disagree": 0}, "on_each_pair's_order": {"agree": 1, "disagree": 0}}, "all methods": {"on_each_member's_sign": {"agree": 2, "disagree": 0}, "on_each_pair's_order": {"agree": 1, "disagree": 0}}, "HSE06-D3(BJ) against r²SCAN+rVV10": {"on_each_member's_sign": {"agree": 2, "disagree": 0}, "on_each_pair's_order": {"agree": 1, "disagree": 0}, "mean_difference": 0.01, "mean_absolute_difference_as_percent_of_the_mean_size": 5.4, "mean_absolute_difference_in_changes_between_members_as_percent_of_their_mean_size": 12.8}, "rev-vdW-DF2 against r²SCAN+rVV10": {"on_each_member's_sign": {"agree": 2, "disagree": 0}, "on_each_pair's_order": {"agree": 1, "disagree": 0}, "mean_difference": -0.05, "mean_absolute_difference_as_percent_of_the_mean_size": 7.5, "mean_absolute_difference_in_changes_between_members_as_percent_of_their_mean_size": 17.9}, "RPBE against r²SCAN+rVV10": {"on_each_member's_sign": {"agree": 2, "disagree": 0}, "on_each_pair's_order": {"agree": 1, "disagree": 0}, "mean_difference": -0.08, "mean_absolute_difference_as_percent_of_the_mean_size": 8.6, "mean_absolute_difference_in_changes_between_members_as_percent_of_their_mean_size": 17.9}}}, {"quantity": "the largest rise on the whole way from the reactants to the products, any desorption included, in eV", "methods_and_checks": ["Plane-wave PAW DFT on slabs in the DFT code, with no zero-point terms. A learned potential proposed the structures, r²SCAN+rVV10 converged them, and any other method is a single point on those. This sort of step missed our check against measurements. Against 4 measured apparent activation energies, of silanes with silica's OH and of water with Al–CH₃, with zero-point terms added, r²SCAN+rVV10 was off by 0.27 eV on average (31% of their mean size), and too low in 2. On the same structures the error was 0.26 eV (30%) in HSE06-D3(BJ), 0.28 eV (33%) in rev-vdW-DF2, 0.48 eV (56%) in RPBE. Of 5 differences over 0.3 eV between those cases, r²SCAN+rVV10 had the right sign in 3, and was off by 0.45 eV (55%) on average. One reference was measured in supercritical CO₂, and one is our slope through two measured rates. No barrier of a metal precursor, or on a nitride, was checked. As a rough test of energies, one molecule's ligand exchanges in r²SCAN+rVV10 released this share of a whole cycle's measured heat, which includes the film's condensation: 72% for Al₂O₃. RPBE has no dispersion term, so can put a state that dispersion binds, as it does a large adsorbed molecule, far too high. The methods' agreement is therefore also counted without it."], "members": [{"member": "Cl", "note": "Its own record lists a doubt. It lies at whichever site of one amorphous patch its own search chose, so a difference from another member can be that of their sites.", "r²SCAN+rVV10": 1.57, "HSE06-D3(BJ)": 1.54, "rev-vdW-DF2": 1.41, "RPBE": 1.17, "ωB97M-V": 1.54}, {"member": "NEtMe", "note": "It lies at whichever site of one amorphous patch its own search chose, so a difference from another member can be that of their sites.", "r²SCAN+rVV10": 1.0, "HSE06-D3(BJ)": 0.92, "rev-vdW-DF2": 0.86, "RPBE": 0.53}, {"member": "NMe₂", "note": "Only a later part of the step has a saddle."}], "agreement": {"margin": 0.03, "all methods but RPBE": {"on_each_member's_sign": {"agree": 2, "disagree": 0}, "on_each_pair's_order": {"agree": 1, "disagree": 0}}, "all methods": {"on_each_member's_sign": {"agree": 2, "disagree": 0}, "on_each_pair's_order": {"agree": 1, "disagree": 0}}, "HSE06-D3(BJ) against r²SCAN+rVV10": {"on_each_member's_sign": {"agree": 2, "disagree": 0}, "on_each_pair's_order": {"agree": 1, "disagree": 0}, "mean_difference": -0.055, "mean_absolute_difference_as_percent_of_the_mean_size": 4.3, "mean_absolute_difference_in_changes_between_members_as_percent_of_their_mean_size": 8.8}, "rev-vdW-DF2 against r²SCAN+rVV10": {"on_each_member's_sign": {"agree": 2, "disagree": 0}, "on_each_pair's_order": {"agree": 1, "disagree": 0}, "mean_difference": -0.15, "mean_absolute_difference_as_percent_of_the_mean_size": 11.7, "mean_absolute_difference_in_changes_between_members_as_percent_of_their_mean_size": 3.5}, "RPBE against r²SCAN+rVV10": {"on_each_member's_sign": {"agree": 2, "disagree": 0}, "on_each_pair's_order": {"agree": 1, "disagree": 0}, "mean_difference": -0.435, "mean_absolute_difference_as_percent_of_the_mean_size": 33.9, "mean_absolute_difference_in_changes_between_members_as_percent_of_their_mean_size": 12.3}}}, {"quantity": "the saddle's energy from the gas, in eV", "methods_and_checks": ["Plane-wave PAW DFT on slabs in the DFT code, with no zero-point terms. A learned potential proposed the structures, r²SCAN+rVV10 converged them, and any other method is a single point on those. This sort of step missed our check against measurements. Against 4 measured apparent activation energies, of silanes with silica's OH and of water with Al–CH₃, with zero-point terms added, r²SCAN+rVV10 was off by 0.27 eV on average (31% of their mean size), and too low in 2. On the same structures the error was 0.26 eV (30%) in HSE06-D3(BJ), 0.28 eV (33%) in rev-vdW-DF2, 0.48 eV (56%) in RPBE. Of 5 differences over 0.3 eV between those cases, r²SCAN+rVV10 had the right sign in 3, and was off by 0.45 eV (55%) on average. One reference was measured in supercritical CO₂, and one is our slope through two measured rates. No barrier of a metal precursor, or on a nitride, was checked. As a rough test of energies, one molecule's ligand exchanges in r²SCAN+rVV10 released this share of a whole cycle's measured heat, which includes the film's condensation: 72% for Al₂O₃. RPBE has no dispersion term, so can put a state that dispersion binds, as it does a large adsorbed molecule, far too high. The methods' agreement is therefore also counted without it."], "members": [{"member": "Cl", "note": "Its own record lists a doubt. It lies at whichever site of one amorphous patch its own search chose, so a difference from another member can be that of their sites. Its saddle is very loose, or another motion's.", "r²SCAN+rVV10": 0.08, "HSE06-D3(BJ)": 0.2, "rev-vdW-DF2": 0.12, "RPBE": 0.57, "ωB97M-V": -0.07}, {"member": "NEtMe", "note": "It lies at whichever site of one amorphous patch its own search chose, so a difference from another member can be that of their sites.", "r²SCAN+rVV10": -0.41, "HSE06-D3(BJ)": -0.3, "rev-vdW-DF2": -0.29, "RPBE": 0.23}, {"member": "NMe₂", "note": "Only a later part of the step has a saddle."}], "agreement": {"margin": 0.03, "all methods but RPBE": {"on_each_member's_sign": {"agree": 1, "disagree": 1}, "on_each_pair's_order": {"agree": 1, "disagree": 0}}, "all methods": {"on_each_member's_sign": {"agree": 0, "disagree": 2}, "on_each_pair's_order": {"agree": 1, "disagree": 0}}, "HSE06-D3(BJ) against r²SCAN+rVV10": {"on_each_member's_sign": {"agree": 2, "disagree": 0}, "on_each_pair's_order": {"agree": 1, "disagree": 0}, "mean_difference": 0.115, "mean_absolute_difference_as_percent_of_the_mean_size": 46.9, "mean_absolute_difference_in_changes_between_members_as_percent_of_their_mean_size": 2.0}, "rev-vdW-DF2 against r²SCAN+rVV10": {"on_each_member's_sign": {"agree": 2, "disagree": 0}, "on_each_pair's_order": {"agree": 1, "disagree": 0}, "mean_difference": 0.08, "mean_absolute_difference_as_percent_of_the_mean_size": 32.7, "mean_absolute_difference_in_changes_between_members_as_percent_of_their_mean_size": 16.3}, "RPBE against r²SCAN+rVV10": {"on_each_member's_sign": {"agree": 1, "disagree": 1}, "on_each_pair's_order": {"agree": 1, "disagree": 0}, "mean_difference": 0.565, "mean_absolute_difference_as_percent_of_the_mean_size": 230.6, "mean_absolute_difference_in_changes_between_members_as_percent_of_their_mean_size": 30.6}}}, {"quantity": "the adsorption energy, in eV", "methods_and_checks": ["Plane-wave PAW DFT on slabs in the DFT code, with no zero-point terms. A learned potential proposed the structures, r²SCAN+rVV10 converged them, and any other method is a single point on those. This sort of step missed our check against measurements. Against 4 measured apparent activation energies, of silanes with silica's OH and of water with Al–CH₃, with zero-point terms added, r²SCAN+rVV10 was off by 0.27 eV on average (31% of their mean size), and too low in 2. On the same structures the error was 0.26 eV (30%) in HSE06-D3(BJ), 0.28 eV (33%) in rev-vdW-DF2, 0.48 eV (56%) in RPBE. Of 5 differences over 0.3 eV between those cases, r²SCAN+rVV10 had the right sign in 3, and was off by 0.45 eV (55%) on average. One reference was measured in supercritical CO₂, and one is our slope through two measured rates. No barrier of a metal precursor, or on a nitride, was checked. As a rough test of energies, one molecule's ligand exchanges in r²SCAN+rVV10 released this share of a whole cycle's measured heat, which includes the film's condensation: 72% for Al₂O₃. RPBE has no dispersion term, so can put a state that dispersion binds, as it does a large adsorbed molecule, far too high. The methods' agreement is therefore also counted without it."], "members": [{"member": "Cl", "note": "Its own record lists a doubt. In its adsorbed state a bond of the surface's own has already changed. It lies at whichever site of one amorphous patch its own search chose, so a difference from another member can be that of their sites.", "r²SCAN+rVV10": -1.24, "HSE06-D3(BJ)": -1.11, "rev-vdW-DF2": -1.1, "RPBE": -0.57, "ωB97M-V": -1.36}, {"member": "NEtMe", "note": "It lies at whichever site of one amorphous patch its own search chose, so a difference from another member can be that of their sites.", "r²SCAN+rVV10": -0.95, "HSE06-D3(BJ)": -0.9, "rev-vdW-DF2": -0.85, "RPBE": -0.3}, {"member": "NMe₂", "note": "Its own record lists a doubt. Its path starts with one bond already parted, for which no saddle was located. Its barrier is out of a deeper well, in which a bond has already changed. It lies at whichever site of one amorphous patch its own search chose, so a difference from another member can be that of their sites.", "r²SCAN+rVV10": -1.08, "HSE06-D3(BJ)": -1.07, "rev-vdW-DF2": -1.07, "RPBE": -0.69}], "agreement": {"margin": 0.03, "all methods but RPBE": {"on_each_member's_sign": {"agree": 3, "disagree": 0}, "on_each_pair's_order": {"agree": 2, "disagree": 0, "too_close_to_tell": 1}}, "all methods": {"on_each_member's_sign": {"agree": 3, "disagree": 0}, "on_each_pair's_order": {"agree": 2, "disagree": 1}}, "HSE06-D3(BJ) against r²SCAN+rVV10": {"on_each_member's_sign": {"agree": 3, "disagree": 0}, "on_each_pair's_order": {"agree": 3, "disagree": 0}, "mean_difference": 0.0633, "mean_absolute_difference_as_percent_of_the_mean_size": 5.8, "mean_absolute_difference_in_changes_between_members_as_percent_of_their_mean_size": 41.4}, "rev-vdW-DF2 against r²SCAN+rVV10": {"on_each_member's_sign": {"agree": 3, "disagree": 0}, "on_each_pair's_order": {"agree": 2, "disagree": 0, "too_close_to_tell": 1}, "mean_difference": 0.0833, "mean_absolute_difference_as_percent_of_the_mean_size": 7.6, "mean_absolute_difference_in_changes_between_members_as_percent_of_their_mean_size": 44.8}, "RPBE against r²SCAN+rVV10": {"on_each_member's_sign": {"agree": 3, "disagree": 0}, "on_each_pair's_order": {"agree": 2, "disagree": 1}, "mean_difference": 0.57, "mean_absolute_difference_as_percent_of_the_mean_size": 52.3, "mean_absolute_difference_in_changes_between_members_as_percent_of_their_mean_size": 96.6}}}, {"quantity": "the reaction energy, in eV", "methods_and_checks": ["Plane-wave PAW DFT on slabs in the DFT code, with no zero-point terms. A learned potential proposed the structures, r²SCAN+rVV10 converged them, and any other method is a single point on those. This sort of step missed our check against measurements. Against 4 measured apparent activation energies, of silanes with silica's OH and of water with Al–CH₃, with zero-point terms added, r²SCAN+rVV10 was off by 0.27 eV on average (31% of their mean size), and too low in 2. On the same structures the error was 0.26 eV (30%) in HSE06-D3(BJ), 0.28 eV (33%) in rev-vdW-DF2, 0.48 eV (56%) in RPBE. Of 5 differences over 0.3 eV between those cases, r²SCAN+rVV10 had the right sign in 3, and was off by 0.45 eV (55%) on average. One reference was measured in supercritical CO₂, and one is our slope through two measured rates. No barrier of a metal precursor, or on a nitride, was checked. As a rough test of energies, one molecule's ligand exchanges in r²SCAN+rVV10 released this share of a whole cycle's measured heat, which includes the film's condensation: 72% for Al₂O₃. RPBE has no dispersion term, so can put a state that dispersion binds, as it does a large adsorbed molecule, far too high. The methods' agreement is therefore also counted without it."], "members": [{"member": "Cl", "note": "Its own record lists a doubt. In ωB97M-V another of its products lies lower. It lies at whichever site of one amorphous patch its own search chose, so a difference from another member can be that of their sites.", "r²SCAN+rVV10": 0.29, "HSE06-D3(BJ)": 0.39, "rev-vdW-DF2": 0.27, "RPBE": 0.23, "ωB97M-V": 0.28}, {"member": "NEtMe", "note": "It lies at whichever site of one amorphous patch its own search chose, so a difference from another member can be that of their sites.", "r²SCAN+rVV10": -0.78, "HSE06-D3(BJ)": -0.81, "rev-vdW-DF2": -0.8, "RPBE": -1.39}, {"member": "NMe₂", "note": "Its own record lists a doubt. Its barrier is out of a deeper well, in which a bond has already changed. It lies at whichever site of one amorphous patch its own search chose, so a difference from another member can be that of their sites.", "r²SCAN+rVV10": -1.04, "HSE06-D3(BJ)": -1.04, "rev-vdW-DF2": -1.03, "RPBE": -1.49}], "agreement": {"margin": 0.03, "all methods but RPBE": {"on_each_member's_sign": {"agree": 3, "disagree": 0}, "on_each_pair's_order": {"agree": 3, "disagree": 0}}, "all methods": {"on_each_member's_sign": {"agree": 3, "disagree": 0}, "on_each_pair's_order": {"agree": 3, "disagree": 0}}, "HSE06-D3(BJ) against r²SCAN+rVV10": {"on_each_member's_sign": {"agree": 3, "disagree": 0}, "on_each_pair's_order": {"agree": 3, "disagree": 0}, "mean_difference": 0.0233, "mean_absolute_difference_as_percent_of_the_mean_size": 6.2, "mean_absolute_difference_in_changes_between_members_as_percent_of_their_mean_size": 9.8}, "rev-vdW-DF2 against r²SCAN+rVV10": {"on_each_member's_sign": {"agree": 3, "disagree": 0}, "on_each_pair's_order": {"agree": 3, "disagree": 0}, "mean_difference": -0.01, "mean_absolute_difference_as_percent_of_the_mean_size": 2.4, "mean_absolute_difference_in_changes_between_members_as_percent_of_their_mean_size": 2.3}, "RPBE against r²SCAN+rVV10": {"on_each_member's_sign": {"agree": 3, "disagree": 0}, "on_each_pair's_order": {"agree": 3, "disagree": 0}, "mean_difference": -0.373, "mean_absolute_difference_as_percent_of_the_mean_size": 53.1, "mean_absolute_difference_in_changes_between_members_as_percent_of_their_mean_size": 41.4}}}]}